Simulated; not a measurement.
{"material": "amorphous Al₀.₉Hf₀.₁O₁.₅₅ on monolayer MoTe₂", "family": "amorphous insulators on monolayer channels", "design": {"channel": "MoTe2", "host": "Al", "guest": "Hf", "share": 0.1, "nitrogen": 0}, "what": "one periodic stack of amorphous Al₀.₉Hf₀.₁O₁.₅₅ and monolayer MoTe₂, with two interfaces", "formula": "Al58Hf6Mo12H8O103Te24", "method": "A stack is periodic, with one perfect trigonal prismatic sheet of 12 formula units between the two faces of a film of the insulator. The film was melted and quenched alone by the learned potential PET-MAD, with every mass set to 25 u, and four hydrogens on each face, which extra anions balance (two H₂O in an oxide). Restraints kept it within 21 Å, the anions apart, and each hydrogen on an anion near its face. That potential, with D3's dispersion, laid the sheet on the film and set the stack's height. Then r²SCAN+rVV10 relaxed its atoms for up to about eight steps at Γ, and r²SCAN at one other k-point lined up the sheet and the film's middle by the potentials at their atoms. The insulator's edges are medians over 6 cells of the glass alone, which PET-MAD quenched and r²SCAN relaxed. They are from PBE0 with 1/ε∞ of exact exchange, in one snapshot of PET-MAD's zero-point and 300 K vibrations. The sheet is cut from the 2H crystal, as r²SCAN+rVV10 relaxes that. Its edges are the free sheet's in HSE06, each moved as spin–orbit coupling moves r²SCAN's. The code is our DFT code, but for the crystal, the spin–orbit shifts and the glass's ε∞, which are VASP's.", "check_against_measurements": {"summary": "This method failed its check, against 20 barriers for holes by photoemission on MoS₂ and WS₂ of one or more layers. A change of insulator was 1.31 eV off (root mean square), where 0.5 was allowed and predicting no change gives 1.28. The values were 1.0 eV off, and the worst, one each of TiO₂ and ZnO, 2.5 eV. Three changes of channel on silica were 0.95 eV off, against 0.57. Six conduction edges by internal photoemission were from 0.4 eV too low to 1.4 eV too high. These figures are from before hydrogen was tethered to the anions in the melt. The channel's gap, which the barrier for electrons subtracts, is unchecked, as are the density, the permittivity and the bonds.", "properties": {}}, "caveats": ["The barriers rest on the dipoles of the film's faces, which the potential and the assumed amount of hydrogen set, and the standard errors leave that out. The potential feels no long-range field, and nothing keeps a film unpolarised. So a stack's barriers are for the film's middle, between faces whose own can differ by 2 eV. An insulator that is grown on a sheet may meet it quite differently, and its screening of the sheet's gap isn't included.", "A stack has a gap if r²SCAN gives it over 0.3 eV at its one k-point. The others are averaged in, and the mean is unsound if they are the majority.", "By our own rule, a cell is partly crystallised if its cations' strongest Bragg peak is over half a perfect crystal's. Glassy ones have 0.15 to 0.4 of it, and some lie between.", "The hybrid's gaps of these glasses can miss those of real films by about 2 eV either way. Silica's is 9.9 eV against a measured 8.9 (Afanas'ev and Stesmans, 2000).", "The quick quench leaves defects in some films, such as molecules of water, or silicon with under four anions."], "this_stack": {"electron_barrier_ev": 1.488, "hole_barrier_ev": 4.246, "r2scan_gap_at_one_k_point_ev": 1.482}, "mean_of_all_stacks": {"electron_barrier_ev": 1.473, "hole_barrier_ev": 4.26, "percent_with_a_gap": 100.0}, "partly_crystallised": false, "strongest_bragg_peak_of_the_cations": 0.226, "closest_pair_across_without_hydrogen": {"atoms": "Te–O", "angstrom": 2.78}, "hydrogens_on_no_anion": 0, "oxygens_with_two_or_more_hydrogens": 1, "quench_ps": 13.8, "structure_from_learned_potential": {"lattice_angstrom": [[12.271, 0.0, 0.0], [-6.135, 10.627, 0.0], [0.0, 0.0, 25.106]], "sites_fractional": [["Mo", 0.1814, 0.6751, 0.0736], ["Te", 0.855, 0.3445, 0.0055], ["Te", 0.8527, 0.345, 0.1481], ["Mo", 0.3507, 0.0103, 0.0756], ["Te", 0.015, 0.678, 0.0035], ["Te", 0.0191, 0.6772, 0.1474], ["Mo", 0.187, 0.1777, 0.0794], ["Te", 0.8512, 0.8454, 0.0051], ["Te", 0.852, 0.8442, 0.1492], ["Mo", 0.3526, 0.5134, 0.0775], ["Te", 0.0228, 0.1771, 0.0081], ["Te", 0.0187, 0.1774, 0.1504], ["Mo", 0.5189, 0.8448, 0.0757], ["Te", 0.1853, 0.5085, 0.004], ["Te", 0.1851, 0.5137, 0.1479], ["Mo", 0.5208, 0.3464, 0.0773], ["Te", 0.1837, 0.0118, 0.0057], ["Te", 0.1846, 0.0079, 0.1486], ["Mo", 0.6859, 0.6785, 0.0769], ["Te", 0.3526, 0.346, 0.0082], ["Te", 0.3541, 0.3468, 0.1499], ["Mo", 0.8528, 0.0109, 0.078], ["Te", 0.5191, 0.6779, 0.0048], ["Te", 0.5195, 0.6804, 0.1483], ["Mo", 0.6871, 0.178, 0.0765], ["Te", 0.352, 0.8445, 0.0035], ["Te", 0.3464, 0.8386, 0.1443], ["Mo", 0.8518, 0.5117, 0.0763], ["Te", 0.5205, 0.1795, 0.005], ["Te", 0.5193, 0.1764, 0.1467], ["Mo", 0.0171, 0.8437, 0.0768], ["Te", 0.6853, 0.5117, 0.0048], ["Te", 0.6868, 0.5123, 0.1487], ["Mo", 0.0203, 0.3443, 0.0776], ["Te", 0.688, 0.0117, 0.0052], ["Te", 0.6837, 0.0104, 0.1483], ["O", 0.0638, 0.4073, 0.5536], ["Hf", 0.35, 0.3868, 0.5186], ["O", 0.6265, 0.2053, 0.3927], ["O", 0.6752, 0.0968, 0.4895], ["Al", 0.5853, 0.2157, 0.8577], ["O", 0.6854, 0.8439, 0.8471], ["Al", 0.6635, 0.6269, 0.5286], ["O", 0.7889, 0.3955, 0.3149], ["O", 0.1448, 0.2326, 0.6869], ["Al", 0.2011, 0.5115, 0.7244], ["O", 0.8455, 0.1847, 0.6368], ["Al", 0.3072, 0.8797, 0.3845], ["Al", 0.4027, 0.5211, 0.8], ["O", 0.8429, 0.574, 0.3983], ["Al", 0.2744, 0.7212, 0.6361], ["O", 0.4001, 0.9586, 0.3297], ["Al", 0.8742, 0.5545, 0.3312], ["O", 0.1988, 0.2136, 0.2924], ["O", 0.0691, 0.7004, 0.7201], ["Al", 0.1317, 0.5759, 0.355], ["Al", 0.9158, 0.8138, 0.5988], ["O", 0.6197, 0.3873, 0.7285], ["O", 0.9061, 0.1382, 0.5465], ["O", 0.6956, 0.6511, 0.7744], ["O", 0.3703, 0.2558, 0.5701], ["O", 0.703, 0.7654, 0.3372], ["Al", 0.7782, 0.4159, 0.6104], ["Al", 0.5947, 0.7793, 0.3726], ["Al", 0.89, 0.7178, 0.4311], ["O", 0.9737, 0.8124, 0.7878], ["O", 0.6291, 0.0303, 0.7105], ["O", 0.2558, 0.4178, 0.8418], ["O", 0.9557, 0.024, 0.8229], ["Al", 0.6859, 0.1319, 0.7628], ["O", 0.9783, 0.388, 0.854], ["O", 0.4973, 0.9024, 0.8229], ["O", 0.7303, 0.2784, 0.572], ["O", 0.5905, 0.877, 0.4204], ["O", 0.1613, 0.875, 0.3672], ["Al", 0.0352, 0.6567, 0.5538], ["O", 0.1129, 0.1082, 0.6079], ["O", 0.151, 0.3192, 0.4014], ["O", 0.9373, 0.7505, 0.661], ["Hf", 0.734, 0.9868, 0.6704], ["O", 0.9024, 0.1524, 0.9068], ["Al", 0.5408, 0.4059, 0.6731], ["O", 0.4621, 0.6184, 0.3864], ["Hf", 0.6086, 0.4591, 0.8039], ["O", 0.5715, 0.3467, 0.8632], ["Al", 0.0876, 0.9461, 0.4078], ["Al", 0.337, 0.974, 0.2665], ["O", 0.5338, 0.2571, 0.4733], ["O", 0.5281, 0.3541, 0.2915], ["O", 0.6372, 0.7912, 0.6651], ["Al", 0.8816, 0.4626, 0.8527], ["O", 0.4681, 0.843, 0.5231], ["O", 0.3624, 0.5466, 0.4993], ["O", 0.5811, 0.4585, 0.3895], ["O", 0.1156, 0.6619, 0.6153], ["O", 0.7801, 0.1083, 0.8109], ["Al", 0.9606, 0.751, 0.8532], ["Al", 0.2586, 0.2509, 0.6234], ["O", 0.7567, 0.6917, 0.5868], ["Al", 0.6235, 0.7051, 0.7272], ["O", 0.2705, 0.7168, 0.3775], ["Al", 0.2763, 0.2967, 0.7326], ["O", 0.7039, 0.883, 0.7521], ["Al", 0.4391, 0.4604, 0.3936], ["Al", 0.7721, 0.4005, 0.7338], ["Al", 0.8062, 0.976, 0.8065], ["O", 0.8293, 0.2164, 0.3811], ["O", 0.1547, 0.2514, 0.5018], ["O", 0.0227, 0.2489, 0.3223], ["O", 0.1112, 0.4372, 0.664], ["O", 0.9101, 0.0888, 0.712], ["Al", 0.8537, 0.2244, 0.8624], ["O", 0.6541, 0.999, 0.5966], ["O", 0.3743, 0.1705, 0.373], ["Al", 0.8583, 0.8256, 0.3245], ["Al", 0.4715, 0.1494, 0.4165], ["O", 0.0426, 0.6228, 0.3191], ["O", 0.0963, 0.9208, 0.8613], ["Hf", 0.5273, 0.2463, 0.5538], ["O", 0.4757, 0.0747, 0.5616], ["Al", 0.9656, 0.4552, 0.4624], ["O", 0.807, 0.2777, 0.7366], ["O", 0.1997, 0.1723, 0.787], ["Al", 0.6899, 0.7032, 0.8445], ["O", 0.576, 0.5667, 0.6748], ["O", 0.0415, 0.5961, 0.4938], ["O", 0.4892, 0.6774, 0.7695], ["O", 0.1661, 0.0467, 0.4677], ["O", 0.3611, 0.3924, 0.3349], ["O", 0.6728, 0.0866, 0.3034], ["O", 0.8116, 0.7066, 0.8779], ["O", 0.9415, 0.9201, 0.5365], ["O", 0.7965, 0.3795, 0.4613], ["Al", 0.1255, 0.4422, 0.8226], ["O", 0.0272, 0.4603, 0.3965], ["O", 0.3882, 0.871, 0.6299], ["O", 0.565, 0.464, 0.5148], ["Al", 0.767, 0.1511, 0.5708], ["O", 0.0748, 0.9782, 0.7206], ["O", 0.3608, 0.1307, 0.2632], ["O", 0.7903, 0.4638, 0.7978], ["Al", 0.5427, 0.9491, 0.4661], ["O", 0.0988, 0.0895, 0.3826], ["O", 0.9457, 0.2934, 0.4634], ["O", 0.4947, 0.7954, 0.3193], ["O", 0.563, 0.1413, 0.7938], ["O", 0.5566, 0.6709, 0.5597], ["O", 0.9077, 0.7128, 0.3031], ["Al", 0.6251, 0.6779, 0.6224], ["Al", 0.5672, 0.8267, 0.7997], ["O", 0.2677, 0.6719, 0.7021], ["O", 0.7595, 0.6453, 0.4745], ["O", 0.9221, 0.8456, 0.3896], ["Al", 0.2828, 0.2822, 0.8372], ["O", 0.2806, 0.8807, 0.7795], ["Al", 0.7537, 0.2195, 0.4427], ["O", 0.2903, 0.1989, 0.8905], ["Al", 0.0322, 0.065, 0.6779], ["Al", 0.4201, 0.68, 0.5389], ["O", 0.3513, 0.3382, 0.4422], ["O", 0.413, 0.3719, 0.789], ["Al", 0.0778, 0.7819, 0.3069], ["O", 0.3085, 0.6269, 0.5925], ["Al", 0.1825, 0.466, 0.5995], ["Al", 0.9812, 0.6281, 0.6565], ["O", 0.5366, 0.5627, 0.8474], ["O", 0.4306, 0.074, 0.8723], ["O", 0.4188, 0.981, 0.4349], ["Al", 0.3658, 0.6572, 0.3477], ["Al", 0.0294, 0.2775, 0.5166], ["Hf", 0.675, 0.4495, 0.4488], ["O", 0.3758, 0.2988, 0.6778], ["O", 0.1936, 0.5914, 0.7916], ["O", 0.6179, 0.381, 0.6184], ["O", 0.896, 0.9482, 0.6325], ["O", 0.1832, 0.8601, 0.2578], ["O", 0.0502, 0.8095, 0.5641], ["Al", 0.2096, 0.7277, 0.7558], ["Al", 0.7307, 0.2437, 0.3383], ["O", 0.3091, 0.4599, 0.7378], ["O", 0.9413, 0.969, 0.2925], ["O", 0.4624, 0.9665, 0.2362], ["O", 0.2686, 0.3866, 0.5936], ["O", 0.977, 0.6195, 0.8666], ["O", 0.8903, 0.5618, 0.5864], ["Al", 0.5189, 0.9433, 0.2957], ["O", 0.8562, 0.471, 0.6754], ["Al", 0.0153, 0.8123, 0.7227], ["Al", 0.3495, 0.237, 0.3155], ["O", 0.2278, 0.519, 0.325], ["Al", 0.1987, 0.3502, 0.3302], ["O", 0.7499, 0.284, 0.8735], ["Al", 0.4928, 0.9479, 0.5812], ["Al", 0.1855, 0.2045, 0.436], ["Hf", 0.9644, 0.2722, 0.6978], ["Al", 0.0697, 0.9963, 0.7972], ["O", 0.0705, 0.3674, 0.7608], ["Al", 0.9959, 0.2966, 0.3893], ["Al", 0.0469, 0.1122, 0.3181], ["Al", 0.9667, 0.0483, 0.574], ["Al", 0.4203, 0.9823, 0.811], ["Al", 0.0741, 0.9162, 0.5111], ["O", 0.0385, 0.8116, 0.4587], ["H", 0.4316, 0.1801, 0.2399], ["H", 0.535, 0.4202, 0.2683], ["H", 0.7442, 0.0741, 0.308], ["H", 0.5686, 0.3987, 0.3253], ["H", 0.3676, 0.0971, 0.8825], ["H", 0.9343, 0.1018, 0.891], ["H", 0.1284, 0.97, 0.8936], ["H", 0.3319, 0.2468, 0.922]]}, "structure_after_r2scan": {"lattice_angstrom": [[12.271, 0.0, 0.0], [-6.135, 10.627, 0.0], [0.0, 0.0, 25.106]], "sites_fractional": [["Mo", 0.2213, 0.6554, 0.0718], ["Te", 0.8971, 0.3306, 0.0047], ["Te", 0.8962, 0.3296, 0.1442], ["Mo", 0.3964, 0.9975, 0.0729], ["Te", 0.0594, 0.6626, 0.0006], ["Te", 0.0619, 0.6614, 0.1464], ["Mo", 0.2262, 0.1603, 0.0755], ["Te", 0.8953, 0.8304, 0.0039], ["Te", 0.8946, 0.8284, 0.145], ["Mo", 0.396, 0.5032, 0.0742], ["Te", 0.0644, 0.1611, 0.0025], ["Te", 0.0622, 0.1624, 0.1478], ["Mo", 0.5646, 0.8285, 0.0732], ["Te", 0.2276, 0.4932, 0.0004], ["Te", 0.2277, 0.4966, 0.1462], ["Mo", 0.5687, 0.3318, 0.0739], ["Te", 0.2275, 0.9959, 0.0028], ["Te", 0.2297, 0.9943, 0.1447], ["Mo", 0.725, 0.6591, 0.0737], ["Te", 0.3974, 0.3325, 0.0067], ["Te", 0.3983, 0.3331, 0.1445], ["Mo", 0.8961, 0.9998, 0.0748], ["Te", 0.5629, 0.6637, 0.0008], ["Te", 0.5629, 0.6646, 0.1465], ["Mo", 0.7261, 0.1597, 0.074], ["Te", 0.3943, 0.8271, 0.002], ["Te", 0.3907, 0.8225, 0.1416], ["Mo", 0.895, 0.5003, 0.074], ["Te", 0.5639, 0.1641, 0.0016], ["Te", 0.5617, 0.1625, 0.1454], ["Mo", 0.0635, 0.8273, 0.0743], ["Te", 0.7298, 0.4972, 0.0006], ["Te", 0.7294, 0.4972, 0.1468], ["Mo", 0.0666, 0.3279, 0.0741], ["Te", 0.7294, 0.9959, 0.0018], ["Te", 0.727, 0.9954, 0.1465], ["O", 0.0563, 0.4095, 0.553], ["Hf", 0.3416, 0.3897, 0.5192], ["O", 0.6193, 0.2082, 0.3937], ["O", 0.6689, 0.1006, 0.4902], ["Al", 0.5766, 0.2185, 0.8608], ["O", 0.6721, 0.8452, 0.8476], ["Al", 0.6537, 0.6308, 0.5291], ["O", 0.7826, 0.4005, 0.3163], ["O", 0.1321, 0.236, 0.688], ["Al", 0.1911, 0.5148, 0.7248], ["O", 0.8371, 0.1881, 0.6374], ["Al", 0.3008, 0.885, 0.3844], ["Al", 0.3915, 0.5228, 0.7998], ["O", 0.8348, 0.5774, 0.4], ["Al", 0.2636, 0.7239, 0.6365], ["O", 0.392, 0.964, 0.3294], ["Al", 0.8671, 0.5588, 0.3325], ["O", 0.1934, 0.2165, 0.2944], ["O", 0.0591, 0.7033, 0.7209], ["Al", 0.1258, 0.5802, 0.3562], ["Al", 0.9063, 0.817, 0.5998], ["O", 0.6086, 0.3902, 0.7299], ["O", 0.8971, 0.1411, 0.5472], ["O", 0.683, 0.6532, 0.7745], ["O", 0.3611, 0.2583, 0.5706], ["O", 0.6953, 0.7674, 0.3382], ["Al", 0.7669, 0.4182, 0.6118], ["Al", 0.5884, 0.7849, 0.3729], ["Al", 0.8802, 0.7219, 0.4318], ["O", 0.9616, 0.8137, 0.7883], ["O", 0.6227, 0.0376, 0.7116], ["O", 0.245, 0.4211, 0.8415], ["O", 0.9428, 0.0235, 0.8229], ["Al", 0.677, 0.1361, 0.7653], ["O", 0.9689, 0.3944, 0.854], ["O", 0.4885, 0.9086, 0.8221], ["O", 0.7194, 0.2808, 0.5732], ["O", 0.5856, 0.8809, 0.4218], ["O", 0.1535, 0.8785, 0.3691], ["Al", 0.0248, 0.6589, 0.5549], ["O", 0.1039, 0.1118, 0.6092], ["O", 0.1439, 0.3225, 0.4019], ["O", 0.9272, 0.7529, 0.6618], ["Hf", 0.7241, 0.9907, 0.6715], ["O", 0.9195, 0.1698, 0.9043], ["Al", 0.53, 0.4079, 0.6744], ["O", 0.4554, 0.6236, 0.3871], ["Hf", 0.5974, 0.4607, 0.8059], ["O", 0.5603, 0.3486, 0.8649], ["Al", 0.0793, 0.949, 0.4091], ["Al", 0.3264, 0.9761, 0.265], ["O", 0.5265, 0.2612, 0.4742], ["O", 0.5249, 0.3497, 0.2976], ["O", 0.6278, 0.7944, 0.6657], ["Al", 0.8699, 0.4652, 0.8546], ["O", 0.4598, 0.8461, 0.5234], ["O", 0.3533, 0.5491, 0.4995], ["O", 0.5734, 0.4628, 0.3915], ["O", 0.1046, 0.6641, 0.6165], ["O", 0.7698, 0.1115, 0.8139], ["Al", 0.9479, 0.752, 0.8536], ["Al", 0.2501, 0.2538, 0.6235], ["O", 0.7469, 0.6966, 0.5872], ["Al", 0.6123, 0.7076, 0.7277], ["O", 0.2651, 0.722, 0.3779], ["Al", 0.2651, 0.2992, 0.7332], ["O", 0.6926, 0.8866, 0.7528], ["Al", 0.4317, 0.4656, 0.3946], ["Al", 0.7609, 0.4027, 0.7356], ["Al", 0.7934, 0.978, 0.8081], ["O", 0.8227, 0.2222, 0.3809], ["O", 0.146, 0.253, 0.5021], ["O", 0.0176, 0.2535, 0.3224], ["O", 0.1013, 0.4403, 0.6639], ["O", 0.8993, 0.0916, 0.7133], ["Al", 0.8492, 0.2307, 0.8648], ["O", 0.6438, 0.003, 0.5975], ["O", 0.3645, 0.1721, 0.3748], ["Al", 0.8505, 0.8288, 0.325], ["Al", 0.4646, 0.1533, 0.4174], ["O", 0.0352, 0.6268, 0.3217], ["O", 0.0836, 0.9225, 0.8618], ["Hf", 0.5186, 0.2483, 0.5545], ["O", 0.465, 0.0764, 0.5609], ["Al", 0.9595, 0.4584, 0.4635], ["O", 0.798, 0.2811, 0.7382], ["O", 0.187, 0.1752, 0.7872], ["Al", 0.6761, 0.7044, 0.8447], ["O", 0.5644, 0.5685, 0.6751], ["O", 0.035, 0.5995, 0.4952], ["O", 0.4776, 0.6798, 0.7696], ["O", 0.1581, 0.049, 0.469], ["O", 0.3556, 0.3962, 0.336], ["O", 0.6607, 0.096, 0.3006], ["O", 0.7959, 0.7014, 0.8764], ["O", 0.9332, 0.9237, 0.5379], ["O", 0.7899, 0.383, 0.4625], ["Al", 0.1157, 0.4478, 0.8235], ["O", 0.0227, 0.4645, 0.3981], ["O", 0.3768, 0.8736, 0.6295], ["O", 0.557, 0.4676, 0.5158], ["Al", 0.7577, 0.1543, 0.5714], ["O", 0.0645, 0.9804, 0.7214], ["O", 0.3541, 0.1348, 0.2638], ["O", 0.7782, 0.4653, 0.7995], ["Al", 0.5361, 0.953, 0.4665], ["O", 0.0891, 0.0918, 0.384], ["O", 0.9362, 0.2945, 0.4637], ["O", 0.4886, 0.8014, 0.3201], ["O", 0.5544, 0.1468, 0.7957], ["O", 0.546, 0.6737, 0.5603], ["O", 0.8987, 0.7149, 0.3051], ["Al", 0.6145, 0.6803, 0.6231], ["Al", 0.5548, 0.8288, 0.8], ["O", 0.2575, 0.6752, 0.7024], ["O", 0.7491, 0.6498, 0.4749], ["O", 0.9141, 0.8498, 0.3905], ["Al", 0.2701, 0.2846, 0.838], ["O", 0.2713, 0.8858, 0.7796], ["Al", 0.7485, 0.2236, 0.4431], ["O", 0.2767, 0.1981, 0.8901], ["Al", 0.0215, 0.0679, 0.6793], ["Al", 0.4098, 0.6827, 0.5391], ["O", 0.3437, 0.3419, 0.443], ["O", 0.4009, 0.3726, 0.7891], ["Al", 0.0687, 0.7848, 0.3089], ["O", 0.2977, 0.6298, 0.5926], ["Al", 0.1732, 0.4687, 0.5997], ["Al", 0.9705, 0.6299, 0.6577], ["O", 0.5234, 0.5636, 0.8474], ["O", 0.4204, 0.0766, 0.8736], ["O", 0.4128, 0.9849, 0.4354], ["Al", 0.3599, 0.6623, 0.3478], ["Al", 0.0206, 0.2788, 0.5165], ["Hf", 0.6684, 0.4541, 0.4499], ["O", 0.3644, 0.3007, 0.6784], ["O", 0.1862, 0.5968, 0.7923], ["O", 0.6066, 0.3824, 0.6196], ["O", 0.8866, 0.952, 0.6337], ["O", 0.1721, 0.8627, 0.2598], ["O", 0.0408, 0.8122, 0.5653], ["Al", 0.2006, 0.7319, 0.7566], ["Al", 0.7223, 0.2475, 0.3385], ["O", 0.299, 0.4626, 0.7374], ["O", 0.9353, 0.9717, 0.2934], ["O", 0.4474, 0.9616, 0.2353], ["O", 0.2598, 0.3898, 0.594], ["O", 0.9665, 0.6226, 0.8673], ["O", 0.8798, 0.5636, 0.5873], ["Al", 0.5086, 0.947, 0.2948], ["O", 0.8448, 0.4737, 0.6769], ["Al", 0.0047, 0.8146, 0.7235], ["Al", 0.3449, 0.2408, 0.3164], ["O", 0.2218, 0.5232, 0.326], ["Al", 0.1931, 0.354, 0.3304], ["O", 0.7424, 0.2881, 0.8755], ["Al", 0.4828, 0.9507, 0.5814], ["Al", 0.1782, 0.2077, 0.4361], ["Hf", 0.9556, 0.2751, 0.6988], ["Al", 0.0585, 0.9976, 0.7982], ["O", 0.0608, 0.3739, 0.7612], ["Al", 0.989, 0.3004, 0.3889], ["Al", 0.0401, 0.1155, 0.3185], ["Al", 0.9578, 0.0518, 0.5751], ["Al", 0.4101, 0.9879, 0.812], ["Al", 0.0652, 0.9192, 0.5123], ["O", 0.0277, 0.8141, 0.4602], ["H", 0.4162, 0.1826, 0.2369], ["H", 0.5514, 0.4044, 0.2668], ["H", 0.7311, 0.0929, 0.2848], ["H", 0.5633, 0.4042, 0.3295], ["H", 0.3563, 0.0969, 0.8851], ["H", 0.9389, 0.1109, 0.8866], ["H", 0.118, 0.9713, 0.8939], ["H", 0.3233, 0.2435, 0.9215]]}, "definitions": "The barrier for holes is the channel's valence edge less the insulator's, and that for electrons is the insulator's conduction edge less the channel's. By our own rule, the glass's valence edge passes over one filled level for every 20 anions, which in oxides usually puts it 0.2 to 0.7 eV under the highest, and with nitrogen can put it further. Its conduction edge passes over up to as many empty levels that are spread over fewer than ten atoms.", "run_times": ["r²SCAN and HSE06 on the channel in our DFT code, 2 runs (3 to 12 atoms): 17 to 235 s each on 16 vCPUs (AMD EPYC, Intel Xeon).", "melt, quench and vibrations of the glass with PET-MAD, 6 runs (120 atoms): 1,011 to 3,952 s each on 4 vCPUs (AMD EPYC, Intel Xeon).", "r²SCAN relaxation of the glass in our DFT code, 6 runs (120 atoms): 106 to 282 s each on 16 vCPUs (AMD EPYC, Intel Xeon).", "levels of the glass in our DFT code, once with HSE06 and twice with dielectric-dependent PBE0, 6 runs (120 atoms): 231 to 403 s each on 16 vCPUs (AMD EPYC, Intel Xeon).", "melt and quench of the film with PET-MAD, 16 runs (175 atoms): 2,437 to 3,177 s each on 4 vCPUs (AMD EPYC).", "relaxation of the sheet on the film with PET-MAD and D3, 16 runs (211 atoms): 517 to 1,259 s each on 4 vCPUs (AMD EPYC).", "r²SCAN+rVV10 relaxation of the stack in our DFT code, 16 runs (211 atoms): 103 to 193 s each on 16 vCPUs (AMD EPYC, Intel Xeon)."]}